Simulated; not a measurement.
{"formula": "BaAl4S7", "space_group": "Pmn2_1", "property": "self-trapping of a carrier as a small polaron", "of": {"carrier": "electron"}, "method": {"name": "r²SCAN supercell at one k-point, searched from several distortions in PBEsol, with the carrier's self-interaction avoided by taking its energy from an orbital of the distorted, neutral cell and its forces from a run with a twentieth of it, and corrected for the cell's size", "program": "VASP 6.6.1, with our DFT code for the permittivities, and pydefect 0.10.1 for the correction", "known_error": "In 34 cases in oxides and halides, of which only three were free holes, it agreed with measurement on whether a carrier traps itself."}, "notes": ["The remaining notes are on the crystal's structure and ground state.", "The gap in r²SCAN is typically 20 to 30% too narrow, by our tests."], "caution": "Some of these results are doubtful; see the notes after them.", "structure": {"cell": {"a": 14.908, "b": 6.253, "c": 5.924}, "sites": [["Ba", "2a", 0, 0.1566, 0], ["Al", "4b", 0.1194, 0.6711, 0.4009], ["Al", "4b", 0.2479, 0.1848, 0.4179], ["S", "2a", 0, 0.856, 0.5152], ["S", "4b", 0.1168, 0.3283, 0.5058], ["S", "4b", 0.1193, 0.6939, 0.0232], ["S", "4b", 0.2511, 0.1672, 0.0286]], "relaxed_in": "r²SCAN", "starting_structure": "a measured one from the Crystallography Open Database"}, "values": {"trapping_energy_eV": null}, "ground_state": {"method": "r²SCAN", "program": "our DFT code", "energy_above_hull_meV_per_atom": 0, "magnetic_order": "none"}, "notes_on_the_results": {"notes": ["The supercell has 96 atoms, and its images lie 12.5 Å apart. In that cell, at one mean-value k-point, away from Γ, VASP relaxed four starting distortions with PBEsol, and then with r²SCAN the two lowest that stayed localised. In r²SCAN, at that k-point, the undistorted cell's lowest empty orbital is 40% on Ba, 37% on Al and 23% on S, counting only what lies within spheres about the atoms, which would miss much of it if it is s-like. The electron's level is the energy of the lowest empty orbital of the distorted, neutral cell.", "The numbers below aren't settled, and the electron may not be trapped at all, since it is spread over many atoms, and bound only by the correction for the cell's size.", "The electron may trap itself, but gains only 0.06 eV over a free one at the conduction-band bottom, which is within this method's error. Its level lies 1.33 eV below that edge, and the distortion costs 1.27 eV of that. But little of this electron lies on any one atom. Beside defects, such electrons came out up to 1 eV deeper than in HSE06, so it may really be free.", "17% of its orbital is on one S, with 15% on one Ba and 19% in all on two Al, up to 5.1 Å away. The S's 2 bonds to Al, of 2.23 Å, hardly change, and its 2 bonds to Ba, of 3.45 to 3.59 Å, shorten by between 0.03 and 0.15 Å. The S moves 0.25 Å relative to those neighbours. Of the atoms that hold it, two Al close from 3.56 to 3.01 Å.", "These energies already include pydefect's correction for the cell's small size, mostly for the ions' polarisation beyond it. It lowers the electron's energy by 0.20 eV and deepens its level by 0.41 eV, but those parts depend on the supercell, and only the totals belong to the crystal. The correction uses a high-frequency permittivity of 4.5 to 4.6 by axis, and a static permittivity of 11.4 to 14.5 by axis.", "Other starting structures left the electron on and around one S of another site (one with 2 Al and 2 Ba neighbours), 0.05 eV higher (too little to tell which is truly lower).", "Hopping barrier: not settled, since at a hop's midpoint the carrier spreads too far for this cell to show whether it is still bound."]}, "run_times": {"this_property": ["Our DFT code, r²SCAN single point (24 atoms, 18 k-points): 18 s on 4 vCPUs (AMD EPYC).", "Our DFT code, r²SCAN DFPT Γ-point phonons, permittivity and Born charges with their ground state (24 atoms, 18 k-points, further k-points of its own for the field's response): 72 s on 16 vCPUs (AMD EPYC).", "Our DFT code, r²SCAN DFPT Γ-point phonons with their ground state (24 atoms, 72 k-points): 2.1 min on 16 vCPUs (AMD EPYC).", "pydefect, finite-size charge corrections, 5 runs: 4 to 11 s each on 4 vCPUs (AMD EPYC), summing to 33 s."]}}